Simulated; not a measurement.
{"step": "NH3* + I* → NH2* + HI*", "face": "Al₃Ta(110)", "about": "Part of a network of reactions for the thermal atomic layer deposition of Al3Ta on itself. The slab was cut from the crystal at rev-vdW-DF2's lattice (a = 3.846, c = 8.550 Å), and is 8.1 Å thick, with its lowest 57% of atoms held and Al outermost. In rev-vdW-DF2 it had the lowest surface energy of 23 endings of 9 low-index faces that aren't polar, each in its smallest cell, at chemical potentials midway between those of the film's equilibria with its two neighbouring solids. In rev-vdW-DF2's tests of this slab with Cl, CO and an adatom, a finer k-mesh than the energies' moved an energy of adsorption by up to 0.01 eV (0.7%), a wider cell (where the site was the same) by 0.01 eV (0.6%), and more held layers by 0.04 eV (2.3%), where the percentages are of those energies' mean size.", "method": "Plane-wave PAW DFT in our DFT code. rev-vdW-DF2 made the structures and vibrations, from starts that learned potentials proposed, and r²SCAN+rVV10, optB88-vdW and RPBE are single points on those structures. optB88-vdW is close kin to rev-vdW-DF2, so their agreement shows little, and RPBE has no dispersion, so it binds large fragments too weakly. A star marks what is adsorbed. Each fragment is alone in its cell on a clean face, where a film that grows is crowded and rough. Energies are electronic, with no zero-point energy unless they say so. The slab is Al66Ta18, with its lowest 48 atoms held, in a cell of 1.40 nm² by 25 Å, with a dipole correction. Its k-mesh is 2×2 shifted for structures and 3×3 for energies, which are extrapolated from a Gaussian smearing of 0.2 eV. Each energy had a search for lower electronic states. rev-vdW-DF2's also tested for a magnet, and the other methods have spin only where it found one. Wavenumbers are with the slab held still, so by the reduced mass the stretch of a bond to one of its atoms is too low, by up to about half where that atom is much the lighter. Reactants and products are each at their lowest found, and apart, from runs that aren't among those timed here. Atoms count as bonded within 1.22 times the sum of their covalent radii plus 0.1 Å, and hollows of different stacking aren't told apart.", "search": "The learned potential PET-MAD began 18 scans and 40 guesses with the bonds half made, and refined the lowest, which it also tried at 24 other places. Another learned potential climbed from 32 copies of the lowest tops. DFT tried 2 of the lowest paths, and a lower one may exist. Moves between sites and conformers are taken to be faster than the step. One calculator jumped between all these structures, which is the likely cause of any warning on its trajectory's energy.", "known_errors": ["Against 15 barriers of small molecules on Ru, Rh, Ir and NiAl, derived from measurements (three are those of functionals that match molecular beams, one of them RPBE), the mean absolute error was 0.41 eV (46% of the mean size) in rev-vdW-DF2, 0.50 (55%) in r²SCAN+rVV10, 0.35 (39%) in optB88-vdW and 0.16 (18%) in RPBE. On average rev-vdW-DF2 put the 7 from the gas 0.56 eV (77%) too low, the 5 splittings on the surface 0.29 eV (31%) too low and the 3 recombinations 0.28 eV (22%) too high. In rev-vdW-DF2, 29 differences between them of over 0.2 eV (0.87 on average) were 58% off, and 86% had the right sign. So rev-vdW-DF2 missed our pass mark (0.2 eV and 25%, with differences under 50% off and 85% right in sign). RPBE met it. Trends between faces are barely tested. No measured case had a halogen, a precursor or a large ligand, or was on Mo or a silicide.", "A random 162 steps were searched again on PET-MAD alone, about three times as hard and from another seed. In rev-vdW-DF2 its top was over 0.1 eV lower (about 14% of a typical barrier) in 24, and that much higher in 11. Only 10 of the lower ones were converged saddles that lead to the products, and those were at most 0.5 eV lower.", "As a test of the program alone, VASP made r²SCAN+rVV10 single points on the same structures for 1099 steps of smaller fragments without spin. Its barriers differed from our DFT code's by a mean 0.004 eV (0.6% of their mean size), and by at most 0.03."], "outcome": "The top is a saddle that was converged on DFT's forces, with a negative curvature along its mode. DFT relaxations from its two sides gave the structures before and after it. Those could stop at 0.05 eV/Å, so either may be a shelf and no true minimum.", "top_above_the_reactants_eV": {"rev-vdW-DF2": 1.42, "r²SCAN+rVV10": 1.53, "optB88-vdW": 1.41, "RPBE": 1.51, "range": "0.12 eV, 8% of their mean size (0.12 eV without RPBE)"}, "reaction_energy_eV": {"rev-vdW-DF2": 1.1, "r²SCAN+rVV10": 1.21, "optB88-vdW": 1.07, "RPBE": 1.18, "range": "0.14 eV, 12% of their mean size (0.14 eV without RPBE)", "signs": "agree"}, "rates": {"about": "By transition-state theory, at kT/h over the highest in free energy of the top and the two sides, with no tunnelling, diffusion or count of equivalent paths. Where two fragments meet, a constant is per site, and is to be multiplied by both coverages. The adsorbate's atoms vibrate harmonically on a rigid slab, with imaginary modes and those under 50 cm⁻¹ raised to that, which understates the entropy of what is loosely bound.", "°C": [200, 300, 400], "forward": {"rev-vdW-DF2_zero_point_change_to_the_top_eV": -0.18, "rev-vdW-DF2_prefactor_over_the_top_at_300_°C_per_s": "4.7e+11", "log10_rate_constant_per_s": {"rev-vdW-DF2": [-1.5, 0.8, 2.4], "r²SCAN+rVV10": [-2.7, -0.2, 1.6], "optB88-vdW": [-1.5, 0.8, 2.5], "RPBE": [-2.5, 0.0, 1.7], "range": [1.2, 1.0, 0.9], "range_without_RPBE": [1.2, 1.0, 0.9]}}, "backward": {"rev-vdW-DF2_zero_point_change_to_the_top_eV": -0.03, "rev-vdW-DF2_prefactor_over_the_top_at_300_°C_per_s": "2.5e+12", "log10_rate_constant_per_s": {"rev-vdW-DF2": [9.4, 9.9, 10.3], "r²SCAN+rVV10": [9.3, 9.9, 10.2], "optB88-vdW": [9.1, 9.7, 10.1], "RPBE": [9.2, 9.7, 10.1], "range": [0.3, 0.2, 0.2], "range_without_RPBE": [0.3, 0.2, 0.2]}}}, "in_rev-vdW-DF2": {"apart": {"NH3*": "N to 1 Al", "I*": "I to 2 Al", "HI*": "no bond to the slab", "NH2*": "N to 2 Al"}, "along_the_path": {"before": {"eV_against_the_top_on_the_structures_mesh": -1.57, "parting_N1–H2_Å": 1.04, "forming_H2–I5_Å": 2.7, "bonded": "N to 1 Al; I to 2 Al"}, "top": {"eV_against_the_top_on_the_structures_mesh": 0.0, "parting_N1–H2_Å": 1.71, "forming_H2–I5_Å": 1.75, "bonded": "N to 2 Al; I to 1 Al"}, "after": {"eV_against_the_top_on_the_structures_mesh": -0.33, "parting_N1–H2_Å": 5.37, "forming_H2–I5_Å": 1.66, "bonded": "N to 2 Al"}}, "at_the_top": {"bonds_to_the_slab_Å": {"N1–Al(s)": [1.98, 2.34], "I5–Al(s)": [3.1]}, "own_bonds_Å": {"N1–H3": 1.03, "N1–H4": 1.03, "H2–I5": 1.75}, "bader_charge_e": -0.86, "bader_charges_e": {"N1": -1.47, "H2": 0.1, "H3": 0.36, "H4": 0.36, "I5": -0.23}, "work_function_eV": {"clean": 4.01, "with_it": 3.88}, "largest_move_of_a_slab_atom_Å": 0.08, "wavenumbers_cm-1": "367i 18 39 55 134 375 508 582 599 725 895 1241 1475 3317 3428", "structure_Å": "N1 0.00 0.00 1.72; H2 1.52 -0.15 2.50; H3 -0.18 0.88 2.23; H4 -0.32 -0.80 2.29; I5 3.15 -0.36 3.09; Al(s) -1.63 -0.20 0.05; Al(s) 1.05 -0.19 0.05; Al(s) 3.79 -0.19 0.07"}}, "notes_on_the_results": {"doubts": ["The minimum just before the top, with the reactants side by side, lies 0.16 eV below them apart, so the barrier from there is that much higher."]}, "run_times": ["a search for a fragment's poses with the learned potential PET-MAD (88 atoms): 133 s on 16 vCPUs (Intel Xeon).", "a search for a step's saddles with the learned potential PET-MAD (89 atoms): 1,692 s on 16 vCPUs (AMD EPYC).", "rev-vdW-DF2 search for a saddle and its ends in our DFT code, with the learned potential PET-MAD choosing the steps (89 atoms): 764 s on 16 vCPUs (AMD EPYC).", "rev-vdW-DF2 relaxation of a slab in our DFT code (84 atoms): 35 s on 16 vCPUs (AMD EPYC).", "rev-vdW-DF2 single point on a slab in our DFT code, with a search for lower electronic states, 3 runs (84 to 89 atoms): 18 to 240 s each on 16 vCPUs (AMD EPYC).", "r²SCAN+rVV10 single point on a slab in our DFT code, with a search for lower electronic states, 2 runs (84 to 89 atoms): 126 to 134 s each on 16 vCPUs (AMD EPYC).", "optB88-vdW single point on a slab in our DFT code, with a search for lower electronic states, 2 runs (84 to 89 atoms): 29 to 76 s each on 16 vCPUs (AMD EPYC, Intel Xeon).", "RPBE single point on a slab in our DFT code, with a search for lower electronic states, 2 runs (84 to 89 atoms): 28 to 53 s each on 16 vCPUs (AMD EPYC).", "searches for saddles and their ends with a learned potential, and not DFT (89 atoms): 26 s on one shared H100.", "rev-vdW-DF2 force constants of an adsorbate by finite differences in our DFT code (89 atoms): 647 s on 16 vCPUs (Intel Xeon)."]}